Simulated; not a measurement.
{"fragment": "CH2CH2I", "formula": "C2H4I", "covered_by": "CO*, 12 in the cell, or 10.7 a nm²", "face": "Mo(110)", "about": "Part of a network of reactions for the thermal atomic layer deposition of Mo on itself. The slab was cut from the crystal at rev-vdW-DF2's lattice (a = 3.149 Å), and is 6.7 Å thick, with its lowest 50% of atoms held. In rev-vdW-DF2's tests of this slab with Cl, CO and an adatom, a finer k-mesh than the energies' moved an energy of adsorption by up to 0.03 eV (1.5%), a wider cell (where the site was the same) by 0.02 eV (0.8%), and more held layers by 0.02 eV (0.9%), where the percentages are of those energies' mean size. ", "method": "Plane-wave PAW DFT in our DFT code. rev-vdW-DF2 made the structures and vibrations, from starts that learned potentials proposed, and r²SCAN+rVV10, optB88-vdW and RPBE are single points on those structures. optB88-vdW is close kin to rev-vdW-DF2, so their agreement shows little. RPBE has no dispersion, so it binds large fragments too weakly, to the slab and to each other. A star marks what is adsorbed. Energies are electronic, with no zero-point energy unless they say so. PET-MAD ran with D3 dispersion. The slab is Mo64, with its lowest 32 atoms held, in a cell of 1.12 nm² by 25 Å, with a dipole correction. Its k-mesh is 2×2 shifted for structures and 3×3 for energies, which are extrapolated from a Gaussian smearing of 0.2 eV. Each energy had a search for lower electronic states. rev-vdW-DF2's also tested for a magnet, and the other methods have spin only where it found one. In a bond or a structure the slab's atoms are marked (s) and the layer's (l), and z is from the slab's highest atom under the layer alone. Atoms count as bonded within 1.22 times the sum of their covalent radii plus 0.1 Å, and hollows of different stacking aren't told apart. Wavenumbers are with the slab held still, so by the reduced mass the stretch of a bond to one of its atoms is too low, by up to about half where that atom is much the lighter. The layer is held still too, so the stretch of a heavy atom's bond to one of its light atoms can be several times too low. The layer's copies are spectators, and whatever the equation names is added to them. Every structure has that same count, which stay whole on the slab but are arranged anew, and its energy is taken against the layer alone, as its own search arranged it, which needn't be the lowest way. What is added can squeeze the spectators into the rest of a small cell, which can cost more than on a wide face at this coverage. Only a metal atom that is added, bare or in a complex, may bond to spectators, and not if one of its ligands is their like. Any other bond to one counts as another species, and so as another step. Whether such a layer would form, or last at a process's temperature, isn't tested here.", "the_layer_alone_in_rev-vdW-DF2": {"copies_by_their_bonds": {"C to 1 Mo": 8, "C to 3 Mo": 4}}, "known_errors": ["Against 9 binding energies of H, O and small molecules on Ru, Rh and Ir, derived from measurements, the mean absolute error was 0.33 eV (29% of the mean size) in rev-vdW-DF2, 0.49 (43%) in r²SCAN+rVV10, 0.33 (29%) in optB88-vdW and 0.29 (25%) in RPBE. In rev-vdW-DF2, all of them were too strong. RPBE's error is mostly that of NH₃ and two alkanes, which it binds too weakly or not at all. In rev-vdW-DF2, 7 differences between them of over 0.2 eV (0.61 on average) were 25% off, and 100% had the right sign. So rev-vdW-DF2 missed our pass mark (0.2 eV and 25%, with differences under 50% off and 85% right in sign). Trends between faces are barely tested. No measured case had a halogen, a precursor or a large ligand, or was on Mo or a compound.", "That check is of clean faces. Among spectators only two values were checked, water's binding among O on Ru and CO's barrier to burning among O on Rh (with 0.44 of a layer, against the measured 0.5), and the mean absolute error was 0.18 eV (20% of the mean size) in rev-vdW-DF2, 0.33 (37%) in r²SCAN+rVV10, 0.18 (21%) in optB88-vdW and 0.27 (30%) in RPBE. These are too few for a pass.", "A lower arrangement may exist. A fragment that is no step's reactant has seldom had such a start.", "Of 161 random states and tops on covered faces, a search twice as long from another seed found one lower by over 0.1 eV for 29 (18%), by 1.12 eV at most, and only a higher one for 25. It found one for 1 of the 2 that had none.", "In 14 random cases with no spin in the narrower cells, VASP's r²SCAN+rVV10 gave the saddles' heights over their two ends within 0.008 eV of this program's on average (1.0% of their mean size), and 0.04 eV at worst."], "search": "The learned potential PET-MAD relaxed 72 starts, and then 32 changes to the lowest. Some were set aside, as it broke up (18 starts); it bonded to a spectator (6 starts). Another learned potential relaxed the lowest again. DFT relaxed 5 of the proposed structures.", "reaction": "2 CH4(g) + HI(g) → CH2CH2I* + 2.5 H2(g)", "its_energy_eV": {"covered": {"rev-vdW-DF2": 2.12, "r²SCAN+rVV10": 2.02, "optB88-vdW": 2.35, "RPBE": 4.89, "range": "2.87 eV, 101% of their mean size (0.33 eV without RPBE)", "signs": "agree"}, "clean": {"rev-vdW-DF2": 0.86, "r²SCAN+rVV10": 0.93, "optB88-vdW": 0.85, "RPBE": 1.88}}, "rise_from_the_clean_face_eV": {"rev-vdW-DF2": 1.26, "r²SCAN+rVV10": 1.08, "optB88-vdW": 1.5, "RPBE": 3.01, "range": "1.93 eV, 113% of their mean size (0.42 eV without RPBE)", "signs": "agree"}, "in_rev-vdW-DF2": {"bonded": "C to 2 Mo; I to 3 Mo", "bonded_on_the_clean_face": "C to 3 Mo; H to 1 Mo (×2)", "bonds_to_the_slab_Å": {"C1–Mo(s)": [2.28, 2.58], "I7–Mo(s)": [2.78, 2.8, 3.39]}, "own_bonds_Å": {"C1–H2": 1.11, "C1–H3": 1.1, "C1–C4": 1.5, "C4–H5": 1.1, "C4–H6": 1.09, "C4–I7": 2.23}, "bader_charge_e": -0.1, "bader_charges_e": {"C1": -0.36, "H2": 0.01, "H3": 0.06, "C4": -0.14, "H5": 0.09, "H6": 0.1, "I7": 0.14}, "work_function_eV": {"the_layer_alone": 6.63, "with_it": 6.12}, "wavenumbers_cm-1": "95 103 128 216 273 331 355 458 471 761 976 1033 1054 1128 1203 1345 1400 2840 2959 3011 3092", "to_the_nearest_spectators_Å": ["H6–O(l) 2.19", "H2–C(l) 2.32", "H3–C(l) 2.35"], "structure_Å": "C1 0.00 0.00 2.01; H2 -0.60 0.93 2.12; H3 -0.72 -0.78 2.28; C4 1.02 0.00 3.11; H5 0.87 0.75 3.88; H6 1.21 -0.99 3.53; I7 3.06 0.54 2.37; Mo(s) 0.55 -0.87 -0.02; Mo(s) -0.35 1.61 0.02; Mo(s) 3.26 -0.83 -0.07; Mo(s) 2.34 1.73 -0.04; Mo(s) 5.12 1.71 -0.05; O(l) 0.31 -2.87 2.87; C(l) -2.39 2.37 1.78; C(l) -2.96 -0.36 1.71"}, "doubts": ["Some of these results are doubtful; see the notes after them."], "notes_on_the_results": {"doubts": ["In rev-vdW-DF2 4 of 5 starts of CH2CH2I* on the clean face didn't stay as they were. The lowest of those became C2H4* + I*, 3.02 eV below the given state, which may be short-lived."]}, "run_times": ["a search for a fragment's layers with the learned potential PET-MAD (104 atoms): 2,762 s on 16 vCPUs (AMD EPYC).", "anneals by molecular dynamics, and relaxations with a learned potential, and not DFT (88 atoms): 91 s on one shared H100.", "relaxations with a learned potential, and not DFT, 2 runs (88 to 95 atoms): 1 to 2 s each on one shared H100.", "rev-vdW-DF2 relaxation of a slab in our DFT code, 9 runs (88 to 95 atoms): 81 to 1,283 s each on 16 vCPUs (AMD EPYC, Intel Xeon).", "rev-vdW-DF2 single point on a slab in our DFT code, with a search for lower electronic states, 5 runs (88 to 95 atoms): 43 to 1,183 s each on 16 vCPUs (AMD EPYC, Intel Xeon).", "a search for a fragment's poses with the learned potential PET-MAD (71 atoms): 497 s on 16 vCPUs (AMD EPYC).", "a search for a fragment's poses among spectators with the learned potential PET-MAD (95 atoms): 432 s on 16 vCPUs (AMD EPYC).", "r²SCAN+rVV10 single point on a slab in our DFT code, with a search for lower electronic states, 2 runs (88 to 95 atoms): 166 to 214 s each on 16 vCPUs (AMD EPYC).", "optB88-vdW single point on a slab in our DFT code, with a search for lower electronic states, 2 runs (88 to 95 atoms): 65 to 74 s each on 16 vCPUs (AMD EPYC).", "RPBE single point on a slab in our DFT code, with a search for lower electronic states, 2 runs (88 to 95 atoms): 53 to 76 s each on 16 vCPUs (AMD EPYC).", "rev-vdW-DF2 force constants of an adsorbate by finite differences in our DFT code, 2 runs (95 atoms): 362 to 1,123 s each on 16 vCPUs (AMD EPYC, Intel Xeon)."]}